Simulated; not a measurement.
{"formula": "CrMn3", "space_group": "P-4m2", "property": "orbital make-up of the electronic states", "method": {"name": "r²SCAN, with Löwdin's projections of the states", "program": "our DFT code", "known_error": "In our tests on 61 crystals, our DFT code and VASP agreed within 0.05 eV on a centre and 1 point on a share nine times in ten, but another choice of orbitals often changes a share by 10 to 60% of itself, and typically moves a centre by 0.1 eV, or by 0.3 for an early metal's d and 0.7 for a metal's p."}, "notes": ["Our DFT code projects the states on free atoms' orbitals, made orthogonal by Löwdin's method, and our own script averages over energy, so counts and shares are approximate.", "A shell's centre is the mean energy of the middle 80% of its filled states, over all its element's atoms, and its marks are the means around their 10% and 90% points. Its count includes its share of the bonds, so a formally empty shell has one too.", "Energies are from the Fermi level, and states are counted down to −12 eV, or −17 for Cr 3d. A shell may have gaps between its marks, so its centre is a mean and needn't be a level. Weight in a distant band can pull a mark far out, and the centre too.", "Densities of states are of both spins, and are converged to about 5%, except beside narrow peaks and in dips. Those at the Fermi level are averaged over about 0.1 eV, so beside a steep edge they take in its tail.", "The rest of the states lies in shells that aren't named, such as most elements' outer s, or in no orbital, as between the atoms. Most metals' empty p shells aren't projected on, so their neighbours' counts and shares take in part of that weight.", "The remaining notes are on the crystal's structure and ground state.", "r²SCAN puts the magnetic metals Cr, Fe and Co too low in energy beside many of their compounds, so one that has been made can seem unstable, most of all where that element is among its competing phases.", "r²SCAN can give a metal moments that are too large, or that the real one lacks, and can choose the wrong order.", "r²SCAN's large moments on Mn made several metals' volumes over 5% too large in our tests."], "caution": "The crystal's structure or ground state is in some doubt; see the notes after the results.", "structure": {"cell": {"a": 4.965, "c": 4.771}, "sites": [["Cr", "2g", 0, 0.5, 0.2257], ["Mn", "1a", 0, 0, 0], ["Mn", "1d", 0, 0, 0.5], ["Mn", "4k", 0.252, 0.5, 0.7415]], "relaxed_in": "r²SCAN", "starting_structure": "a calculated one from the Alexandria database"}, "values": {"filled_shells": {"Cr 3d": {"electrons_per_atom": 5.1, "centre_eV": -2.3, "lower_mark_eV": -3.9, "upper_mark_eV": -1.0}, "Mn 3d": {"electrons_per_atom": 5.6, "centre_eV": -2.99, "lower_mark_eV": -4.4, "upper_mark_eV": -1.1}}, "states_at_the_fermi_level_per_eV_per_atom": 0.5, "mean_states_per_eV_per_atom_in_ranges_from_the_fermi_level": {"−1.5 to 0 eV": 0.69, "−0.3 to 0 eV": 0.66, "0 to 0.3 eV": 0.39, "0 to 1.5 eV": 0.97}, "shares_at_the_fermi_level_percent": {"Mn 3d": 50, "Cr 3d": 19, "the rest": 30}, "states_at_the_fermi_level_per_eV_per_atom_of_its_element": {"Cr 3d": 0.39, "Mn 3d": 0.34}}, "ground_state": {"method": "r²SCAN", "program": "our DFT code", "energy_above_hull_meV_per_atom": 118, "magnetic_order": "ferrimagnetic"}, "notes_on_the_results": {"notes": ["Within 1.5 eV of the Fermi level the density of states, per eV and atom and averaged over about 0.1 eV, is highest (1.40) at +0.75 eV. Within 1.5 eV of the Fermi level it is lowest (0.37) at +0.15 eV.", "The remaining notes are on the crystal's structure and ground state.", "The crystal's relaxation began in space group Pm-3n with 8 atoms in the primitive cell, and didn't keep that symmetry.", "Another structure of this formula, one built by analogy in space group Fm-3m, lies 98 meV per atom below the crystal.", "A non-collinear magnetic order, of which none was calculated, is likely to be lower.", "Against the structure on which the magnetic orders were first compared, the lowest one's relaxation strains the crystal by up to 2.9% and shifts atoms by up to 0.12 Å."]}, "run_times": {"this_property": ["Our DFT code, r²SCAN single point with density of states (8 atoms, 392 k-points, 2,366-point k-mesh for the density of states, spin-polarised): 30 s on 16 vCPUs (AMD EPYC)."]}}